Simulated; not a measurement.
{"formula": "C2H6CuISe", "space_group": "P2_1/c", "property": "refractive index and optical absorption", "method": {"name": "r²SCAN+rVV10 by independent particles, moved to HSE06's gap, without excitons, local fields, phonons or spin–orbit coupling", "program": "dft", "known_error": "In our tests on 54 crystals with direct gaps over 1.2 eV, it missed the refractive index measured below the gap by 3% on average, while Abbe numbers were about a quarter too high, and absorption near the edge was often only half the measured."}, "notes": ["Local fields would lower the index and the absorption most for light polarised perpendicular to its layers. In our tests on four layered semiconductors, that index less the one within the layers was 0.2 to 0.6 too high, so a large birefringence may be half the real one, and a small one many times too small or of the wrong sign. If p, d or f levels of I form a band edge, spin–orbit coupling mixes them, which can brighten a weak or forbidden transition, though not one that parity forbids.", "The onsets share the error of HSE06's gap. In our tests on 80 compounds of Cu or Ag, HSE06 missed the measured gap by 0.35 eV on average, and was usually too narrow.", "The remaining notes are on the crystal's structure and ground state.", "r²SCAN binds monovalent Cu in halides too weakly against divalent Cu and the metal, by 0.3 to 0.5 eV for each Cu atom in our tests against measurement. So it makes the real CuCl, CuBr and CuI unstable, and halides with less Cu too stable.", "r²SCAN+rVV10 puts Cu's and Ag's filled d levels too high, so such a compound's gap is typically 0.6 to 1.1 eV too narrow, and can close."], "caution": "Some of these results are doubtful; see the notes after them.", "values": {"refractive_index_at_long_wavelengths": 1.94, "electronic_permittivity": 3.76, "refractive_index_at_589_nm": 2.0, "refractive_index_at_589_nm_by_polarisation": {"along c": 1.98, "along b": 1.99, "along a": 2.02}, "birefringence_at_long_wavelengths": 0.036, "birefringence_at_589_nm": 0.038, "abbe_number": 23, "onset_of_direct_absorption_at_1_per_μm_eV": 4.12, "onset_above_band_gap_eV": 0.33, "onset_of_direct_absorption_at_10_per_μm_eV": 4.39, "direct_absorption_at_589_nm_per_μm": 0, "efficiency_of_an_ideal_solar_cell_0.5_μm_thick_by_direct_absorption_percent": 0.0}, "structure": {"cell": {"a": 7.594, "b": 7.024, "c": 10.885, "beta": 91.45}, "sites": [["Cu", "4e", 0.0037, 0.0457, 0.3814], ["C", "4e", 0.212, 0.6233, 0.381], ["C", "4e", 0.3543, 0.638, 0.6958], ["H", "4e", 0.1003, 0.5787, 0.4345], ["H", "4e", 0.2741, 0.5012, 0.3384], ["H", "4e", 0.3049, 0.7058, 0.4371], ["H", "4e", 0.337, 0.5271, 0.6268], ["H", "4e", 0.4171, 0.7363, 0.1581], ["H", "4e", 0.4266, 0.5834, 0.7761], ["Se", "4e", 0.1208, 0.7095, 0.7514], ["I", "4e", 0.2606, 0.1426, 0.5281]], "relaxed_in": "r²SCAN+rVV10", "starting_structure": "a calculated one from the Materials Project"}, "ground_state": {"method": "r²SCAN+rVV10", "program": "dft", "energy_above_hull_meV_per_atom": 60, "magnetic_order": "none"}, "notes_on_the_results": {"notes": ["Every transition is moved up by 1.08 eV, which makes the least direct gap 3.98 eV, as in HSE06. The band gap in HSE06 is 3.79 eV, and without phonons nothing is absorbed between the two.", "The transition across r²SCAN+rVV10's least direct gap, at Γ, is weak: its Kane energy 2|p|²/m is 0.07 eV, as a mean over polarisations. The first transition at that point whose mean Kane energy is 1 eV or more lies 1.24 eV higher.", "The polarisations' onsets lie close together: their spread, from where one reaches 1 per μm to where all do, is 0.02 eV.", "Up to 11 eV, the mean ε₂, smoothed by 0.1 eV, has peaks of 3.7 at 6.5 eV, 4.6 at 8.3 eV and 5.5 at 9.0 eV.", "Spin–orbit coupling, which is left out, narrows the least direct gap by 0.14 eV, and may move the onsets by as much."]}, "run_times": {"this_property": ["HSE06 single point with band energies (44 atoms, 18 k-points, bands at 6 k-points): 42 s on 32 vCPUs (AMD EPYC).", "r²SCAN+rVV10 single point with independent-particle optics (44 atoms, 36 k-points, 18-point k-mesh for the optics, 259 bands, k·p interpolation between the k-points): 32 s on 16 vCPUs (AMD EPYC).", "r²SCAN+rVV10 single point with independent-particle optics (44 atoms, 36 k-points, 1 k-point for the optics, 68 empty bands): 31 s on 16 vCPUs (AMD EPYC).", "Together these used 39 vCPU-minutes."]}}